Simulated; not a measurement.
{"formula": "Ba3(PSe4)(PO4)", "space_group": "P-1", "property": "phonon spectrum", "method": {"name": "harmonic phonons by finite displacements in r²SCAN", "program": "The DFT code for the forces and phonopy 4.13 for the interpolation, with our own scripts for the force constants and sums", "known_error": "In our tests of r²SCAN on insulators without moments, the highest optical frequency at Γ, without any longitudinal shift, was typically 1.3% from the measured one (91 crystals) and the entropy at 298 K 1.2% (62), with nine in ten within about 6 and 4%, but one soft polar mode was 30% too low."}, "notes": ["The force constants are from frozen waves at 8 distinct wavevectors, on a superlattice that is at least 13 Å across.", "The LO–TO splitting is from Born charges and ε∞ found by perturbation theory with r²SCAN.", "The optical frequencies at Γ are without the shift of the longitudinal modes.", "The sums over the modes are given whether or not the crystal survives to each temperature, and leave out anharmonicity and thermal expansion.", "An instability between the calculated wavevectors could be missed, as could a weak one to a uniform strain.", "The Debye temperature is that of a Debye spectrum with the same mean frequency, and can lie far from the usual one, which rests on the sound waves.", "The dispersion's lines are in the reciprocal axes of the conventional cell, and run from Γ up to the wave that doubles the primitive cell. A point with * is interpolated, which is least sure for the lowest branches, and can make a real mode imaginary. At ζ = 0 the longitudinal modes have their shift for that direction.", "Wavevectors q are in the reciprocal axes of the conventional cell.", "The remaining notes are on the crystal's structure and ground state.", "The gap in r²SCAN is typically 20 to 30% too narrow, by our tests."], "values": {"has_imaginary_modes": false, "highest_frequency_cm-1": 1083, "optical_frequencies_at_gamma_cm-1": [28, 34, 34, 41, 41, 51, 52, 56, 59, 60, 67, 68, 69, 71, 75, 75, 78, 80, 82, 86, 90, 90, 96, 101, 102, 106, 113, 116, 121, 121, 125, 130, 137, 146, 146, 154, 154, 155, 158, 162, 162, 164, 165, 174, 183, 194, 198, 215, 222, 238, 239, 395, 406, 425, 433, 434, 438, 438, 443, 450, 459, 542, 548, 552, 562, 579, 582, 922, 924, 988, 995, 1000, 1006, 1049, 1061], "highest_longitudinal_frequency_at_gamma_cm-1": 1083, "frequencies_at_zone_boundary_cm-1": {"q = (0, 0, 1/2)": [13, 18, 27, 29, 30, 34, 41, 46, 49, 55, 57, 59, 59, 62, 68, 70, 70, 76, 76, 79, 79, 82, 83, 91, 94, 96, 99, 103, 104, 115, 119, 120, 124, 126, 135, 139, 145, 150, 152, 154, 156, 157, 163, 163, 164, 165, 174, 185, 194, 198, 218, 236, 238, 241, 396, 407, 427, 432, 435, 436, 440, 444, 457, 459, 543, 548, 554, 562, 582, 584, 922, 924, 995, 995, 1000, 1006, 1049, 1077], "q = (1/2, 0, 1/2)": [16, 24, 33, 39, 39, 48, 48, 52, 54, 57, 62, 64, 67, 68, 70, 71, 75, 77, 81, 82, 83, 86, 91, 92, 96, 99, 104, 106, 114, 119, 121, 122, 123, 123, 133, 137, 143, 150, 155, 156, 159, 160, 162, 162, 167, 173, 176, 186, 196, 200, 213, 225, 238, 239, 394, 400, 424, 432, 434, 434, 442, 444, 447, 450, 542, 549, 556, 567, 585, 585, 923, 924, 992, 1002, 1003, 1006, 1042, 1076], "q = (1/2, 0, 0)": [17, 26, 29, 39, 42, 48, 52, 54, 57, 58, 61, 62, 63, 68, 71, 73, 75, 76, 79, 81, 82, 88, 90, 90, 97, 98, 104, 106, 116, 116, 120, 121, 124, 127, 134, 139, 141, 152, 153, 156, 158, 158, 161, 164, 166, 175, 176, 187, 196, 200, 213, 223, 238, 239, 394, 400, 427, 429, 431, 437, 439, 446, 447, 450, 542, 549, 557, 567, 584, 586, 923, 924, 994, 1000, 1004, 1006, 1042, 1076], "q = (0, 1/2, 1/2)": [25, 35, 37, 40, 44, 49, 50, 52, 52, 55, 59, 64, 65, 67, 68, 71, 75, 76, 78, 80, 83, 86, 88, 92, 92, 97, 99, 104, 112, 112, 119, 120, 124, 126, 135, 135, 146, 147, 151, 153, 158, 160, 162, 165, 167, 171, 178, 183, 193, 207, 216, 226, 239, 239, 393, 397, 425, 425, 435, 440, 442, 445, 449, 452, 543, 549, 554, 565, 581, 581, 922, 924, 988, 988, 1014, 1027, 1048, 1058], "q = (0, 1/2, 0)": [26, 30, 37, 37, 44, 46, 47, 50, 53, 55, 59, 64, 68, 68, 69, 70, 76, 78, 78, 80, 81, 87, 88, 93, 93, 99, 100, 103, 112, 114, 119, 121, 121, 126, 134, 137, 146, 147, 150, 154, 158, 159, 163, 166, 168, 170, 178, 183, 193, 208, 215, 223, 238, 239, 393, 397, 424, 425, 437, 439, 441, 448, 450, 451, 544, 550, 554, 565, 580, 580, 922, 924, 987, 989, 1014, 1028, 1048, 1056], "q = (1/2, 1/2, 0)": [27, 36, 36, 42, 48, 51, 56, 58, 59, 61, 63, 67, 67, 68, 72, 74, 77, 78, 82, 83, 84, 85, 93, 95, 100, 101, 103, 105, 113, 117, 117, 119, 123, 135, 138, 139, 143, 145, 150, 158, 158, 159, 164, 164, 169, 172, 180, 187, 194, 208, 214, 226, 238, 239, 389, 392, 425, 426, 427, 435, 439, 441, 445, 451, 543, 549, 557, 569, 584, 585, 922, 924, 990, 992, 1011, 1022, 1042, 1068], "q = (1/2, 1/2, 1/2)": [28, 36, 36, 42, 48, 49, 52, 56, 58, 60, 61, 65, 68, 72, 72, 73, 79, 80, 82, 83, 85, 90, 92, 95, 97, 101, 103, 104, 114, 116, 119, 121, 122, 136, 136, 141, 142, 145, 150, 156, 158, 161, 163, 165, 170, 171, 179, 186, 194, 208, 213, 225, 238, 239, 389, 392, 424, 425, 429, 435, 437, 444, 446, 450, 543, 549, 556, 569, 583, 585, 922, 924, 991, 991, 1010, 1021, 1042, 1068]}, "dispersion_cm-1": {"(ζ, 0, 0)": {"ζ = 0": [0, 0, 0, 28, 34, 35, 41, 42, 51, 52, 56, 59, 60, 67, 69, 69, 71, 75, 75, 80, 81, 82, 86, 90, 95, 96, 102, 102, 106, 113, 116, 121, 125, 125, 133, 137, 146, 149, 154, 154, 156, 158, 162, 162, 165, 174, 178, 194, 194, 200, 215, 222, 238, 239, 395, 406, 425, 434, 434, 437, 440, 448, 450, 459, 542, 548, 558, 562, 581, 582, 922, 924, 995, 998, 1005, 1006, 1049, 1066], "ζ = 1/4*": [18, 22, 24, 31, 38, 42, 49, 52, 52, 58, 58, 60, 62, 64, 68, 71, 72, 75, 77, 80, 81, 88, 91, 93, 96, 99, 101, 105, 105, 116, 117, 121, 123, 127, 130, 139, 143, 151, 154, 155, 156, 157, 160, 164, 165, 175, 179, 191, 196, 200, 214, 223, 238, 239, 395, 404, 426, 431, 433, 437, 442, 445, 448, 453, 542, 549, 557, 565, 582, 584, 923, 924, 994, 999, 1005, 1006, 1045, 1072], "ζ = 1/2": [17, 26, 29, 39, 42, 48, 52, 54, 57, 58, 61, 62, 63, 68, 71, 73, 75, 76, 79, 81, 82, 88, 90, 90, 97, 98, 104, 106, 116, 116, 120, 121, 124, 127, 134, 139, 141, 152, 153, 156, 158, 158, 161, 164, 166, 175, 176, 187, 196, 200, 213, 223, 238, 239, 394, 400, 427, 429, 431, 437, 439, 446, 447, 450, 542, 549, 557, 567, 584, 586, 923, 924, 994, 1000, 1004, 1006, 1042, 1076]}, "(0, ζ, 0)": {"ζ = 0": [0, 0, 0, 28, 34, 37, 41, 42, 51, 52, 56, 60, 60, 67, 68, 69, 73, 75, 77, 80, 80, 82, 86, 89, 96, 97, 101, 102, 106, 113, 117, 121, 121, 125, 131, 137, 146, 149, 154, 154, 156, 158, 162, 162, 165, 171, 174, 194, 195, 202, 215, 222, 239, 239, 395, 406, 425, 434, 437, 438, 442, 448, 451, 459, 548, 548, 553, 562, 579, 582, 923, 924, 988, 995, 1006, 1017, 1049, 1061], "ζ = 1/4*": [16, 19, 34, 38, 39, 42, 45, 47, 51, 54, 54, 59, 64, 68, 70, 72, 74, 75, 78, 79, 82, 84, 87, 89, 95, 99, 101, 104, 107, 113, 120, 121, 123, 124, 130, 136, 146, 149, 151, 154, 157, 159, 162, 164, 166, 171, 176, 187, 196, 205, 215, 222, 238, 239, 394, 402, 424, 432, 435, 440, 443, 447, 449, 455, 545, 550, 553, 564, 579, 581, 922, 924, 987, 992, 1010, 1023, 1048, 1058], "ζ = 1/2": [26, 30, 37, 37, 44, 46, 47, 50, 53, 55, 59, 64, 68, 68, 69, 70, 76, 78, 78, 80, 81, 87, 88, 93, 93, 99, 100, 103, 112, 114, 119, 121, 121, 126, 134, 137, 146, 147, 150, 154, 158, 159, 163, 166, 168, 170, 178, 183, 193, 208, 215, 223, 238, 239, 393, 397, 424, 425, 437, 439, 441, 448, 450, 451, 544, 550, 554, 565, 580, 580, 922, 924, 987, 989, 1014, 1028, 1048, 1056]}, "(0, 0, ζ)": {"ζ = 0": [0, 0, 0, 28, 34, 34, 41, 44, 52, 52, 56, 59, 60, 67, 69, 69, 73, 75, 75, 78, 80, 82, 86, 90, 95, 96, 101, 102, 109, 113, 119, 121, 124, 125, 135, 137, 146, 146, 154, 155, 156, 158, 162, 162, 165, 165, 174, 185, 194, 199, 215, 238, 239, 240, 395, 407, 425, 433, 434, 437, 439, 445, 457, 459, 543, 548, 554, 562, 582, 584, 922, 924, 995, 995, 1000, 1006, 1049, 1077], "ζ = 1/4*": [9, 12, 22, 29, 32, 35, 36, 47, 50, 54, 57, 59, 61, 64, 68, 70, 72, 75, 76, 79, 81, 82, 83, 92, 94, 96, 102, 103, 105, 114, 119, 121, 123, 125, 135, 139, 145, 148, 154, 154, 156, 158, 162, 163, 165, 165, 174, 185, 194, 199, 216, 237, 238, 241, 395, 407, 426, 432, 435, 437, 440, 445, 457, 459, 543, 548, 554, 562, 582, 584, 922, 924, 995, 995, 1000, 1006, 1049, 1077], "ζ = 1/2": [13, 18, 27, 29, 30, 34, 41, 46, 49, 55, 57, 59, 59, 62, 68, 70, 70, 76, 76, 79, 79, 82, 83, 91, 94, 96, 99, 103, 104, 115, 119, 120, 124, 126, 135, 139, 145, 150, 152, 154, 156, 157, 163, 163, 164, 165, 174, 185, 194, 198, 218, 236, 238, 241, 396, 407, 427, 432, 435, 436, 440, 444, 457, 459, 543, 548, 554, 562, 582, 584, 922, 924, 995, 995, 1000, 1006, 1049, 1077]}}, "density_of_states": {"bin_width_cm-1": 100, "percent_of_modes": [33, 30, 6, 2, 11, 8, 0, 0, 0, 5, 5]}, "mean_frequency_cm-1": 279, "mean_frequency_by_element_cm-1": {"Ba": 85, "P": 505, "O": 466, "Se": 125}, "debye_temperature_of_the_mean_frequency_K": 536, "widest_gap_cm-1": 336, "branch_groups": [{"branches": 54, "range_cm-1": [0, 241], "kinetic_energy_percent": {"Se": 43, "Ba": 33, "O": 19}}, {"branches": 2, "range_cm-1": [389, 407], "kinetic_energy_percent": {"O": 97}}, {"branches": 8, "range_cm-1": [423, 459], "kinetic_energy_percent": {"P": 62, "O": 26, "Se": 13}}, {"branches": 4, "range_cm-1": [541, 569], "kinetic_energy_percent": {"O": 78, "P": 22}}, {"branches": 2, "range_cm-1": [579, 586], "kinetic_energy_percent": {"O": 78, "P": 22}}, {"branches": 2, "range_cm-1": [922, 925], "kinetic_energy_percent": {"O": 98}}, {"branches": 4, "range_cm-1": [987, 1028], "kinetic_energy_percent": {"O": 56, "P": 44}}, {"branches": 1, "range_cm-1": [1041, 1049], "kinetic_energy_percent": {"O": 56, "P": 44}}, {"branches": 1, "range_cm-1": [1056, 1083], "kinetic_energy_percent": {"O": 55, "P": 45}}], "zero_point_energy_meV_per_atom": 51.9, "vibrational_free_energy_meV_per_atom": {"50 K": 51, "100 K": 46, "200 K": 26, "298 K": -4, "600 K": -132, "1000 K": -358}, "vibrational_entropy_J_per_K_mol_atoms": {"50 K": 5.7, "100 K": 13.5, "200 K": 24.7, "298 K": 32.5, "600 K": 47.9, "1000 K": 60.1}, "isochoric_heat_capacity_J_per_K_mol_atoms": {"50 K": 8.5, "100 K": 13.9, "200 K": 18.3, "298 K": 20.6, "600 K": 23.3, "1000 K": 24.3}, "isochoric_specific_heat_at_298_K_J_per_g_K": 0.313, "mean_on_site_force_constant_N_per_m": {"Ba": 73, "P": 642, "O": 300, "Se": 109}, "rms_displacement_along_one_axis_at_298_K_Å": {"Ba": 0.134, "P": 0.11, "O": 0.128, "Se": 0.15}, "rms_displacement_along_one_axis_at_0_K_Å": {"Ba": 0.043, "P": 0.046, "O": 0.064, "Se": 0.051}, "rms_displacement_by_axis_at_298_K_Å": {"Ba": {"a": 0.136, "b": 0.148, "c": 0.126}, "P": {"a": 0.102, "b": 0.118, "c": 0.108}, "O": {"a": 0.118, "b": 0.134, "c": 0.13}, "Se": {"a": 0.151, "b": 0.162, "c": 0.14}}}, "structure": {"cell": {"a": 6.838, "b": 7.162, "c": 12.753, "alpha": 82.3, "beta": 78.69, "gamma": 80.84}, "sites": [["Ba", "2i", 0.0407, 0.1851, 0.3512], ["Ba", "2i", 0.291, 0.7293, 0.113], ["Ba", "2i", 0.3534, 0.3171, 0.623], ["P", "2i", 0.1395, 0.6953, 0.3858], ["P", "2i", 0.394, 0.803, 0.8076], ["O", "2i", 0.0474, 0.1729, 0.5625], ["O", "2i", 0.0697, 0.5597, 0.3208], ["O", "2i", 0.254, 0.5946, 0.4744], ["O", "2i", 0.2801, 0.8203, 0.3054], ["Se", "2i", 0.2002, 0.0564, 0.8661], ["Se", "2i", 0.2458, 0.5465, 0.8578], ["Se", "2i", 0.3416, 0.2342, 0.1121], ["Se", "2i", 0.466, 0.8367, 0.6305]], "relaxed_in": "r²SCAN", "starting_structure": "a calculated one from the Materials Project"}, "ground_state": {"method": "r²SCAN", "program": "dft", "energy_above_hull_meV_per_atom": 0, "magnetic_order": "none"}, "notes_on_the_results": {"notes": ["The zone's boundary is listed only where a wave doubles the cell. The softest mode there has 49% of its kinetic energy on Ba and 35% on Se, and moves the atoms mostly along b."]}, "run_times": {"this_property": ["r²SCAN single point, 352 runs: from 20 s (26 atoms, 64 k-points) to 74 s (52 atoms, 32 k-points) on 16 vCPUs (AMD EPYC), summing to 5.0 h.", "r²SCAN DFPT permittivity and Born charges with their ground state (26 atoms, 32 k-points, further k-points of its own for the field's response): 2.6 min on 16 vCPUs (Intel Xeon 6975P-C).", "phonopy, phonon spectrum and thermal properties from given force constants (26 atoms): 9 s on 4 vCPUs (AMD EPYC).", "phonopy, phonon density of states from given force constants (26 atoms): 4 s on 4 vCPUs (AMD EPYC).", "phonopy, phonon dispersion from given force constants (26 atoms): 2 s on 4 vCPUs (AMD EPYC).", "Together these used 80 vCPU-hours."]}}